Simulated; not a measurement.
{"formula": "Zr4Ti2Zn3C3", "space_group": "C2/c", "property": "relaxed structure and formation energy", "method": {"name": "r²SCAN", "program": "dft", "known_error": "On alloys and other crystals with few anions or none in our tests, it missed measured formation enthalpies by 0.05 eV per atom and volumes by 1.5% on average. Its competing phases and elements may have used any of our builds. Put on one zero, their energies agreed within 0.13 meV per atom in nine of ten, but about one magnetic run in fifty ended in another state."}, "notes": ["A learned potential took the relaxation's first steps, and DFT finished it. No distortion of lower symmetry was looked for, except any that an order of spins or orbitals brings, so the crystal may be unstable against one.", "The hull is built from a list of measured and predicted phases of these elements, in the same method. Most of those were relaxed by a learned potential and then loosely by DFT, which in a few left the potential's cell as it was.", "In our tests the cohesive energies of 22 transition metals missed by 0.4 eV per atom on average, and a compound carries its elements' errors in proportion.", "The states at the Fermi level are averaged over about 0.1 eV.", "A label such as Zr1 counts that element's sites, in the structure's order.", "Our list of phases has no other structure of this formula, so none was compared."], "values": {"formation_energy_eV_per_atom": -0.627, "energy_above_hull_meV_per_atom": 76, "cohesive_energy_eV_per_atom": 5.58, "band_gap_eV": 0.0, "states_at_fermi_level_per_eV_per_atom": 0.54, "unenhanced_sommerfeld_coefficient_mJ_per_K2_per_mol_of_atoms": 1.28, "density_g_per_cm3": 6.14, "volume_Å3_per_atom": 15.61, "magnetic_order": "none", "dimensions_of_bonding": 3, "is_polar": false, "nearest_neighbours_Å": {"Ti–C": 2.12, "Zr–C": 2.3, "Zn–Zn": 2.57}, "neighbours": {"Zr1 and Zr2": "3 C at 2.30 to 2.31 Å, 3 Zn at 2.95 to 2.99 Å, 4 Ti at 3.03 to 3.30 Å and 5 Zr at 3.22 to 3.28 Å", "Ti": "3 C at 2.12 Å, 3 Zn (1 at 2.81, 1 at 2.82 and 1 at 2.83 Å), 1 Ti at 2.83 Å and 8 Zr (2 at 3.03, 4 at 3.23 and 2 at 3.30 Å)", "Zn1 and Zn2": "2 Zn at 2.57 Å, 2 Ti at 2.81 to 2.83 Å and 4 Zr at 2.95 to 2.99 Å", "C1": "2 Ti at 2.12 Å and 4 Zr (2 at 2.30 and 2 at 2.31 Å) [CTi₂Zr₄ octahedron, angles 86 to 94°]", "C2": "2 Ti at 2.12 Å and 4 Zr (2 at 2.30 and 2 at 2.31 Å) [CTi₂Zr₄ octahedron, angles 84 to 96°]"}, "lowest_mixture_of_other_formulas": [{"formula": "Zr3Zn3C", "space_group": "Fd-3m", "share_of_atoms": 0.583, "formation_energy_eV_per_atom": -0.565, "structure_is_from": "the Materials Project"}, {"formula": "Ti3C2", "space_group": "Fddd", "share_of_atoms": 0.278, "formation_energy_eV_per_atom": -0.903, "structure_is_from": "Alexandria"}, {"formula": "Zr3C2", "space_group": "Fddd", "share_of_atoms": 0.139, "formation_energy_eV_per_atom": -0.885, "structure_is_from": "OQMD"}], "energy_above_that_mixture_meV_per_atom": 76}, "structure": {"cell": {"a": 9.719, "b": 5.609, "c": 14.137, "beta": 103.49}, "sites": [["Zr", "8f", 0.1167, 0.079, 0.0969], ["Zr", "8f", 0.2147, 0.0854, 0.4029], ["Ti", "8f", 0.0599, 0.4146, 0.9244], ["Zn", "4e", 0, 0.848, 0.25], ["Zn", "8f", 0.1321, 0.4518, 0.2501], ["C", "4c", 0.25, 0.25, 0], ["C", "8f", 0.0815, 0.2556, 0.5]], "relaxed_in": "r²SCAN", "before_relaxation": {"source": "a calculated one from the Open Quantum Materials Database", "space_group": "C2/c", "cell": {"a": 9.736, "b": 5.616, "c": 14.276, "beta": 103.24}, "sites": [["Zr", "8f", 0.1159, 0.0791, 0.0956], ["Zr", "8f", 0.2156, 0.085, 0.4043], ["Ti", "8f", 0.06, 0.4146, 0.9247], ["Zn", "4e", 0, 0.8519, 0.25], ["Zn", "8f", 0.1345, 0.4483, 0.2502], ["C", "4c", 0.25, 0.25, 0], ["C", "8f", 0.0815, 0.2554, 0.5]]}}, "notes_on_the_results": {"notes": ["Through its 3 C, each Zr shares edges with 2 Zr and 1 Ti, and corners with 5 Zr (Zr–C–Zr 88 to 180°) and 4 Ti. Through its 3 C, Ti shares edges with 2 Zr and 1 Ti, and corners with 8 Zr and 1 Ti (Ti–C–Ti 180°). That count leaves out Zn.", "The formation energy is relative to ω-Zr (lower in r²SCAN than its usual form), ω-Ti (lower in r²SCAN than its usual form), hcp Zn and graphite.", "No lower state came from starting with parallel or opposed spins."]}, "run_times": {"relaxation_and_ground_state": ["The learned potential PET-MAD, first guess at the structure, which DFT may not use (24 atoms): 12 s on 4 vCPUs (AMD EPYC).", "r²SCAN single point, 13 runs: from 10 s (24 atoms, 120 k-points, light settings) to 1.8 min (48 atoms, 60 k-points, spin-polarised, light settings) on 16 vCPUs (Intel Xeon), summing to 10 min.", "r²SCAN relaxation (24 atoms, 120 k-points, 5 steps): 35 s on 16 vCPUs (Intel Xeon).", "r²SCAN single point with band energies (24 atoms, 144 k-points, bands at 164 k-points): 45 s on 16 vCPUs (Intel Xeon).", "Together these used 3.1 vCPU-hours."]}}